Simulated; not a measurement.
{"formula": "Ca2SiB2O7", "space_group": "P-42_1m", "property": "point defect", "of": {"defect": "B on Si's site"}, "method": {"name": "r²SCAN supercell at one k-point, searched from several starting structures in PBEsol, corrected for its size, and set against HSE06's band edges", "program": "VASP 6.6.1, with our DFT code for the band edges and the permittivity, and pydefect 0.10.1 for the correction", "known_error": "This sort of defect wasn't checked systematically, but donors' levels deeper than 0.1 eV were 0.4 eV from measured ones on average, and anion vacancies' 0.6 eV, and localised holes were up to 0.8 eV too deep; formation energies were 0.5 eV off for Schottky and Frenkel pairs, nearly all in halides, and a like calculation of neutral oxygen vacancies was 0.8 eV off."}, "notes": ["Charges from +3 to −1 were calculated, in a supercell of 96 atoms whose images lie 10.0 Å apart. There, at one mean-value k-point, away from Γ, VASP relaxed 16 defect structures with PBEsol, and then, with r²SCAN, the best at each charge that the defect held. A relaxation stops, often at its first step in the second functional, once it is predicted to gain under 4 meV more in the first or 8 meV in the second, and that gain is counted. One that runs out of steps may have up to 50 meV left. The size correction (after Kumagai and Oba) uses a static permittivity of 7.6 to 9.4 by axis.", "The remaining notes are on the crystal's structure and ground state.", "The gap in r²SCAN is typically 20 to 30% too narrow, by our tests."], "caution": "Some of these results are doubtful; see the notes after them.", "structure": {"cell": {"a": 7.103, "c": 4.806}, "sites": [["Ca", "4e", 0.1604, 0.6604, 0.4895], ["Si", "2a", 0, 0, 0], ["B", "4e", 0.3671, 0.8671, 0.0381], ["O", "2c", 0, 0.5, 0.8413], ["O", "4e", 0.3559, 0.8559, 0.7513], ["O", "8f", 0.0788, 0.1763, 0.813]], "relaxed_in": "r²SCAN", "starting_structure": "a measured one from the Crystallography Open Database"}, "values": {"host_band_gap_eV": 7.72, "stable_charges": [0, -1], "further_charges_may_be_stable": true, "transition_levels": [{"charges": "0/-1", "above_valence_band_eV": 1.74, "below_conduction_band_eV": 5.98, "kind": "hole localised at the defect"}], "formation_energy_with_fermi_level_at_valence_band_top_eV": {"+1": 1.99, "0": 1.6, "-1": 3.34}, "formation_energy_with_fermi_level_in_mid_gap_eV": -0.52, "growth_for_these_energies": {"favours_the_defect": "most", "chemical_potentials_from_elements_at_0_K_eV": {"B": -5.09, "Si": -7.15}, "in_equilibrium_with": ["O₂ gas at 1000 K and 1 bar", "solid CaB₂O₄ from the Materials Project", "solid Ca₂B₂O₅ from the Materials Project"]}, "opposite_growth": {"chemical_potentials_from_elements_at_0_K_eV": {"B": -0.16, "Si": -0.47}, "in_equilibrium_with": ["solid CaSiO₃ from the Materials Project", "solid B₆O from the Materials Project", "solid CaSi₂B₂O₈ from the Materials Project"], "adds_to_formation_energy_eV": 1.74}, "unpaired_electrons": {"0": 1, "-1": 0}, "capture_of_a_carrier": {"charge_before": 0, "captures": "electron", "zero_phonon_line_eV": 5.98, "relaxation_energy_eV": 1.6, "mean_phonon_energy_meV": 95, "huang_rhys_factor": 16.9, "classical_barrier_to_nonradiative_capture_eV": 3.01, "emission_peak_if_radiative_eV": 4.39, "emission_width_at_300_K_eV": 0.94}}, "ground_state": {"method": "r²SCAN", "program": "our DFT code", "energy_above_hull_meV_per_atom": 0, "magnetic_order": "none"}, "notes_on_the_results": {"notes": ["Aligned by the mean electrostatic potential, HSE06's valence-band top lies 0.83 eV below r²SCAN's, and its conduction-band bottom 0.28 eV above r²SCAN's, whose gap is 6.62 eV with the supercell's settings. Unless it is said below, a deep level stays put while those edges move, so its depth changes by that edge's shift.", "At the level (0/−1) the hole is localised on a pair of O that were 2.44 Å apart. Its energy is taken from the orbital that it empties, in the distorted cell with that orbital filled, since r²SCAN would spread it out, and moves with the valence-band top from r²SCAN to HSE06. It isn't known whether the defect can turn positive, since no starting structure put a second hole into the first one's distortion.", "At a charge of −1, it has 4 O at 1.52 Å, where Si had 4 O at 1.64 Å. At a charge of 0 the defect has the localised hole. It is shared by two O, which close from 2.44 to 2.22 Å and hold 62% and 26% of its orbital. Another bond of 1.53 Å, between one B and one O, lengthens by 0.15 Å.", "At a charge of +1 it or the atoms near it can rearrange, but the best such structure that was found misses being stable by 0.39 eV where it comes nearest: it has 3 O at 1.41 Å, where Si had 4 O at 1.64 Å (of which 1 O is now 2.23 Å away), and lies 0.5 Å off the site, and two O have formed a bond of 1.54 Å.", "At a charge of 0 the defect can capture an electron from the conduction-band bottom, which frees 5.98 eV. The atoms then move, by 1.7 amu^½ Å in mass-weighted distance, and give 1.60 eV to phonons, so the emission peaks at 4.39 eV. Of that relaxation, 0.44 eV is the correction for the cell's size, mostly for the ions' polarisation beyond it. The motion and its forces are only those within the cell. By the forces that set off that motion, the phonons' mean energy is 95 meV, and so the Huang–Rhys factor is 17. That makes the band 0.92 eV wide at half its height in the cold, and 0.94 eV at 300 K. The two states' parabolas cross 3.0 eV up, which is the classical barrier to capture without light. Any error in HSE06's gap passes into these energies. Stiff modes rule the phonons' mean energy, so the Huang–Rhys factor is a lower bound. In our tests in GaN, this method's emission peaks were 0.15 to 0.9 eV too low.", "By this method a hole also traps itself in the perfect crystal, by 1.10 eV, so no more than the rest of its depth binds it to the defect.", "O₂ is taken as no richer than at 1000 K and 1 bar, and all else is at 0 K. With the Fermi level less than 4.38 eV below the conduction-band bottom its energy is below zero, so it would form until it had pushed the Fermi level back.", "Only the nearest neighbours are listed, so longer bonds may be left out. HSE06 often makes so wide a gap too narrow, by a few tenths of an eV or, in the widest, by over 2 eV, so levels may lie further from one edge or both than is given, and one just inside the true gap may be missed. The edges' error also passes into the formation energies of charged states, and of those with a shallow or localised carrier."]}, "run_times": {"this_property": ["Our DFT code, r²SCAN single point (24 atoms, 48 k-points): 16 s on 4 vCPUs (Intel Xeon).", "Our DFT code, HSE06 single point with band energies (24 atoms, 36 k-points, bands at 1 k-point): 24 s on 16 vCPUs (AMD EPYC).", "Our DFT code, r²SCAN single point with band energies (24 atoms, 108 k-points, bands at 4 k-points): 21 s on 4 vCPUs (Intel Xeon).", "Our DFT code, r²SCAN DFPT Γ-point phonons, permittivity and Born charges with their ground state (24 atoms, 48 k-points, further k-points of its own for the field's response): 52 s on 16 vCPUs (AMD EPYC).", "pydefect, finite-size charge corrections, 24 runs: 1 to 3 s each on 4 vCPUs (AMD EPYC), summing to 38 s.", "Its runs, timed or not, include those on the perfect crystal, and any on an element, but not those behind its hull of competing phases."]}}